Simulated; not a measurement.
{"formula": "AgAlBr3Cl", "space_group": "P1", "property": "spin–orbit splittings at the band edges", "method": {"name": "r²SCAN with spin–orbit coupling", "program": "dft", "known_error": "In our tests on 11 semiconductors with no atom heavier than tellurium, r²SCAN's split-off energies were typically 5% under the measured ones (in Carrier and Wei, arXiv:cond-mat/0403409), while its gaps are usually too narrow, and its spin splittings have had only one test against measurement (Sakano et al., arXiv:1205.3005)."}, "notes": ["The bands, and so the gap, were made self-consistent with spin–orbit coupling, with no atom moved.", "Coordinates of k are in the reciprocal axes of the conventional cell.", "The remaining notes are on the crystal's structure and ground state.", "r²SCAN+rVV10 puts Cu's and Ag's filled d levels too high, so such a compound's gap is typically 1 to 2 eV too narrow, and can close."], "structure": {"cell": {"a": 5.784, "b": 5.811, "c": 6.681, "alpha": 115.11, "beta": 114.23, "gamma": 92.19}, "sites": [["Ag", "1a", 0, 0, 0], ["Al", "1a", 0.7594, 0.2515, 0.5062], ["Br", "1a", 0.143, 0.5859, 0.7521], ["Br", "1a", 0.4401, 0.3944, 0.2753], ["Br", "1a", 0.613, 0.1591, 0.7452], ["Cl", "1a", 0.8384, 0.9053, 0.2773]], "relaxed_in": "r²SCAN+rVV10", "starting_structure": "a calculated one from the Open Quantum Materials Database"}, "values": {"r²SCAN_gap_without_the_coupling_eV": 3.79, "r²SCAN_gap_with_the_coupling_eV": 3.77, "valence_top_at": "near k = (0.51, 0.48, −0.46)", "conduction_bottom_at": "Γ", "valence_spin_splitting_meV": 8, "valence_spin_splitting_coefficient_α_eV_Å": 0.1, "conduction_spin_splitting_meV": 0, "conduction_spin_splitting_coefficient_α_eV_Å": "under 0.05"}, "ground_state": {"method": "r²SCAN+rVV10", "program": "dft", "energy_above_hull_meV_per_atom": 12, "magnetic_order": "none"}, "notes_on_the_results": {"notes": ["Without the coupling, neither edge is a threefold level that lies clear of the other bands, so no split-off energy is given.", "Spins at the valence edge: the band's two branches lie 8.0 meV apart. The edge lies 0.049 Å⁻¹ from the zone-boundary point k = (0.5, 0.5, −0.5), where time reversal makes them meet, and 1.7 meV higher than the band there. Near that point they part by 2αk, with a linear coefficient α of 0.10 eV Å roughly along [3 −1 2], 0.07 roughly along [1 2 1], and next to nothing at right angles to both. The spins mix Rashba's pattern with Dresselhaus's. Their component along any one axis makes up at most 69% of their squared length, with each direction of k weighted by its splitting squared. Rashba's pattern makes up 39% of the spins' squared length, with the same weights.", "Spins at the conduction edge: the band's two branches lie within 1 meV of each other. Near Γ they have no splitting that is linear in k, or one with a coefficient under 0.05 eV Å. The fit gives about 0.048, which is too small to be resolved here."]}, "run_times": {"this_property": ["r²SCAN single point, 2 runs (6 atoms): 13 s (4×4×4 k-mesh) and 32 s (280 k-points) on 4 vCPUs (AMD EPYC).", "r²SCAN single point with band energies (6 atoms, 4×4×4 k-mesh, bands at 197 k-points): 8 s on 16 vCPUs (AMD EPYC).", "r²SCAN single point with band energies (6 atoms, 4×4×4 k-mesh, bands at 51 k-points): 19 s on 4 vCPUs (AMD EPYC).", "r²SCAN+SOC single point with band energies (6 atoms, 4×4×4 k-mesh, with a search for the band edges over many further k-points): 21 s on 16 vCPUs (AMD EPYC).", "Together these used 12 vCPU-minutes."]}}